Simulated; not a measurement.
{"formula": "SnAs3Te6", "space_group": "P2_1/m", "property": "relaxed structure and formation energy", "method": {"name": "r²SCAN+rVV10", "program": "dft", "known_error": "On crystals of molecules or chains in our tests, it missed measured formation enthalpies by 0.07 eV per atom and volumes by 3% on average. Its competing phases and elements may have used any of our builds. Put on one zero, their energies agreed within 0.13 meV per atom in nine of ten, but about one magnetic run in fifty ended in another state."}, "notes": ["The values with spin–orbit coupling rest on a further run, with no atom moved. All the others leave it out.", "The hull is built from a list of measured and predicted phases of these elements, in the same method. Most of those were relaxed by a learned potential and then loosely by DFT, which in a few left the potential's cell as it was.", "The states at the Fermi level are averaged over about 0.1 eV.", "A label such as As1 counts that element's sites, in the structure's order.", "The formation energy is relative to grey Sn, grey As and trigonal Te.", "Our list of phases has no other structure of this formula, so none was compared."], "caution": "Some of these results are doubtful; see the notes after them.", "values": {"formation_energy_eV_per_atom": -0.034, "energy_above_hull_meV_per_atom": 30, "cohesive_energy_eV_per_atom": 2.8, "band_gap_eV": 0.0, "states_at_fermi_level_per_eV_per_atom": 0.28, "unenhanced_sommerfeld_coefficient_mJ_per_K2_per_mol_of_atoms": 0.67, "density_g_per_cm3": 6.01, "volume_Å3_per_atom": 30.65, "magnetic_order": "none", "formation_energy_with_spin_orbit_eV_per_atom": -0.03, "band_gap_with_spin_orbit_eV": 0.0, "states_at_fermi_level_with_spin_orbit_per_eV_per_atom": 0.3, "dimensions_of_bonding": 1, "is_polar": false, "nearest_neighbours_Å": {"As–Te": 2.63, "Sn–Te": 2.94}, "neighbours": {"Sn": "6 Te (2 at 2.94, 3 at 3.05 and 1 at 3.06 Å) [SnTe₆ octahedron, angles 83 to 97°]", "As1 and As3": "5 Te (3 at 2.63 to 2.77 and 2 at 3.22 to 3.26 Å)", "As2": "6 Te at 2.72 to 3.04 Å", "Te1": "3 Sn (2 at 2.94 and 1 at 3.05 Å) and 2 As at 3.26 Å", "Te2": "3 As (1 at 2.72 and 2 at 2.84 Å)", "Te3 and Te4": "3 As at 2.63 to 3.04 Å", "Te5": "2 As at 2.77 Å (94° apart) and 1 Sn at 3.06 Å", "Te6": "3 As (1 at 2.66 and 2 at 3.22 Å) and 2 Sn at 3.05 Å"}, "lowest_mixture_of_other_formulas": [{"formula": "As2Te3", "space_group": "C2/m", "share_of_atoms": 0.75, "formation_energy_eV_per_atom": -0.007, "structure_is_from": "the Materials Project"}, {"formula": "Sn3Te4", "space_group": "R-3m", "share_of_atoms": 0.233, "formation_energy_eV_per_atom": -0.252, "structure_is_from": "Alexandria"}, {"formula": "Te", "share_of_atoms": 0.017}], "energy_above_that_mixture_meV_per_atom": 30}, "structure": {"cell": {"a": 15.183, "b": 4.057, "c": 10.047, "beta": 97.89}, "sites": [["Sn", "2e", -0.0597, 0.25, 0.138], ["As", "2e", 0.1325, 0.25, 0.5546], ["As", "2e", 0.4311, 0.25, 0.3659], ["As", "2e", 0.7028, 0.25, 0.9174], ["Te", "2e", 0.1277, 0.25, 1.0619], ["Te", "2e", 0.438, 0.25, 0.6379], ["Te", "2e", 0.4142, 0.25, 0.061], ["Te", "2e", 0.7098, 0.25, 0.6572], ["Te", "2e", 0.7806, 0.25, 0.293], ["Te", "2e", 0.9788, 0.25, 0.6531]], "relaxed_in": "r²SCAN+rVV10", "before_relaxation": {"source": "a calculated one from the Alexandria database", "space_group": "P2_1/m", "cell": {"a": 13.042, "b": 4.115, "c": 13.417, "beta": 116.33}, "sites": [["Sn", "2e", 0.0141, 0.25, 0.2209], ["As", "2e", 0.1403, 0.25, 0.6167], ["As", "2e", 0.4369, 0.25, 0.3639], ["As", "2e", 0.7077, 0.25, 0.9143], ["Te", "2e", 0.0836, 0.25, 0.9631], ["Te", "2e", 0.3931, 0.25, 0.5525], ["Te", "2e", 0.4518, 0.25, 0.1486], ["Te", "2e", 0.7425, 0.25, 0.7323], ["Te", "2e", 0.7847, 0.25, 0.2224], ["Te", "2e", 0.9199, 0.25, 0.5747]]}}, "notes_on_the_results": {"notes": ["DFT reaches this structure both by itself and after a learned potential has taken the relaxation's first steps. No distortion of lower symmetry was looked for, except any that an order of spins or orbitals brings, so the crystal may be unstable against one.", "The crystal's relaxation moved far from the starting structure.", "Through its 2 to 3 As, each Te shares edges with 1 to 3 Te, and corners with 6 to 9 Te (Te–As–Te 77 to 177°). That count leaves out Sn.", "The strongest bonds, judged by their lengths, form chains, and the shortest contact between those is As–Te at 3.22 Å.", "No moments survive from a start with parallel spins.", "Its electrons could fill whole bands, but these overlap the next by at least 0.74 eV."]}, "run_times": {"relaxation_and_ground_state": ["The learned potential PET-MAD, first guess at the structure, which DFT may not use (20 atoms): 12 s on 4 vCPUs (AMD EPYC).", "r²SCAN+rVV10 single point, 4 runs (20 atoms): from 12 s (16 k-points, spin-polarised) to 35 s (60 k-points, light settings) on 16 vCPUs (Intel Xeon), summing to 77 s.", "r²SCAN+rVV10 relaxation, 7 runs (20 atoms): from 28 s (32 k-points, 7 steps) to 2.0 min (70 k-points, 25 steps) on 16 vCPUs, summing to 6.8 min.", "r²SCAN+rVV10 single point with band energies (20 atoms, 72 k-points, bands at 135 k-points): 68 s on 16 vCPUs (Intel Xeon).", "r²SCAN+rVV10 single point with density of states (20 atoms, 30 k-points, 240-point k-mesh for the density of states): 33 s on 16 vCPUs (Intel Xeon).", "r²SCAN+rVV10+SOC single point with density of states (20 atoms, 30 k-points, 240-point k-mesh for the density of states): 91 s on 16 vCPUs (Intel Xeon).", "Together these used 3.0 vCPU-hours."]}}